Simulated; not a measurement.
{"formula": "La2ScAl", "space_group": "P4mm", "property": "Bader charges", "method": {"name": "r²SCAN, with Bader's analysis of the density", "program": "our DFT code", "known_error": "In our tests on over 100 crystals, our DFT code's and VASP's mean charges of an element differed by 0.01 e in the median, and by about 0.3 e at most, in perchlorates, where our DFT code's match a calculation with all the electrons."}, "notes": ["Sites are numbered by element in the order of the structure's list, and are given only where an element's atoms differ by 0.05 e or more.", "A Bader charge is not an oxidation state: in a salt it's usually smaller, and in an alloy it also counts how the atoms share the space.", "Our own script averages the atoms' charges, and gives any maximum of the density on a bond between two like atoms of a non-metal or metalloid to those atoms.", "Electrons between the atoms, as in an electride, count as an atom's unless the density has a maximum there.", "The remaining notes are on the crystal's structure and ground state.", "r²SCAN can give a metal moments that are too large, or that the real one lacks, and can choose the wrong order."], "values": {"mean_charges_e": {"La": 0.31, "Sc": 0.91, "Al": -1.52}, "charges_of_unlike_sites_e": {"La1": 0.63, "La2": -0.01}, "mean_basin_volumes_Å3": {"La": 32.7, "Sc": 17.9, "Al": 31.8}}, "structure": {"cell": {"a": 3.625, "c": 8.752}, "sites": [["La", "1a", 0, 0, 0], ["La", "1b", 0.5, 0.5, 0.3178], ["Sc", "1a", 0, 0, 0.5895], ["Al", "1b", 0.5, 0.5, 0.7589]], "relaxed_in": "r²SCAN", "starting_structure": "a calculated one from the Alexandria database"}, "ground_state": {"method": "r²SCAN", "program": "our DFT code", "energy_above_hull_meV_per_atom": 89, "magnetic_order": "antiferromagnetic"}, "run_times": {"this_property": ["Our DFT code, r²SCAN single point with Bader charges, 2 runs (8 atoms, 972 k-points, spin-polarised): 1.7 to 1.8 min each on 16 vCPUs (Intel Xeon)."]}}